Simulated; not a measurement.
{"formula": "Mn3Sn", "space_group": "P6_3/mmc", "property": "sound speeds, the Debye temperature, and rough estimates of the thermal conductivity", "method": {"name": "Christoffel's equation for sound, starting from the crystal as relaxed in PBE+D3", "program": "dft", "run_in": "PBE+D3", "by_quantity": ["Debye temperature, longitudinal speed of sound, transverse speed of sound: PBE+D3, from the elastic constants"], "in_general": "The elastic constants, from strained cells in the ground state's own method, give the speeds and the Debye temperature. Cahill's model gives the conductivity of a glass, and Slack's formula a rough one for the crystal, with no scattering calculated and the anharmonicity guessed from Poisson's ratio. In our test on 51 measured crystals, with r²SCAN's elastic constants, Slack's was typically off by a factor of 2.6, either way. The ground state's own program gives the stresses. Our own scripts fit the elastic constants to them, and apply the published formulas.", "caveats": ["Real crystals have a little extra Mn on the Sn sites. This is the ideal Mn₃Sn."]}, "structure": {"cell": {"a": 5.427, "c": 4.332}, "sites": [["Mn", "6h", 0.8452, 0.6904, 0.25], ["Sn", "2c", "1/3", "2/3", 0.25]], "relaxed_in": "PBE+D3", "starting_structure": "a measured one from the Crystallography Open Database"}, "values": {"longitudinal_sound_speed_of_a_polycrystal_in_km/s": 4.97, "shear_sound_speed_of_a_polycrystal_in_km/s": 2.67, "Debye_mean_of_the_sound_speeds_in_km/s": 2.94, "highest_sound_speed_in_any_direction_in_km/s": 5.49, "lowest_sound_speed_in_any_direction_in_km/s": 2.12, "acoustic_impedance_of_a_polycrystal_in_MRayl": 42.3, "Debye_temperature_from_the_elastic_constants_in_K": 365, "least_lattice_thermal_conductivity_at_300_K_by_Cahill's_model_in_W/(m_K)": 0.9, "lattice_thermal_conductivity_at_300_K_by_Slack's_formula_in_W/(m_K)": null}, "notes_on_the_results": {"notes": ["Sound, from the elastic constants by the DFT code's PBE+D3: in a polycrystal 4.97 km/s lengthwise and 2.67 in shear, from a bulk modulus of 129 GPa, a shear modulus of 60.5 GPa and a density of 8.52 g/cm³. Its acoustic impedance is 42.3 MRayl.", "The three waves' speeds in km/s are 5.31, 2.93 and 2.12 along a; 5.49, 2.12 and 2.12 along c. Over all directions they range from 2.12 to 5.49.", "Debye temperature: 365 K, from a mean speed of 2.94 km/s, which is over the single crystal's directions and weights the slowest waves most.", "Cahill's model gives 0.90 W/(m K) at 300 K for the conductivity that its lattice would have as a glass, which is roughly the least that it could have.", "In PBE+D3 it is a metal, whose electrons carry and scatter heat, so Slack's estimate is left out."]}, "run_times": {"this_calculation": ["PBE+D3 relaxation in a fixed cell for the elastic constants, 7 runs (16 atoms, 858 k-points, spin-polarised): from 3.6 min (3 steps) to 9.3 min (5 steps) on 16 vCPUs (Intel Xeon), summing to 49 min."]}}